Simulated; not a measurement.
{"formula": "TiWZn", "space_group": "P4/nmm", "property": "electric field gradients and quadrupole couplings", "method": {"name": "r²SCAN", "program": "dft", "known_error": "In our tests on 74 crystals, 83 quadrupole couplings of various elements lay typically 10% from the measured ones, and within 25% four times in five, though small ones can be far off."}, "notes": ["The gradients are for atoms at rest. Vzz is the tensor's principal value of largest size. A coupling is the size of eQVzz/h, for the isotope's tabulated quadrupole moment Q (Stone, IAEA, INDC(NDS)-0833, 2021).", "Spin–orbit coupling is left out, which can move the gradients at and beside W. In our tests it moved some heavy elements' by next to nothing, and Bi's in Bi₂Se₃ by over half.", "We haven't compared a gradient at W with measurement, so the known error doesn't cover it."], "caution": "Some of these results are doubtful; see the notes after them.", "values": {"sites": {"Ti": {"Vzz_1e21_V_per_m2": -0.14, "asymmetry": 0.0, "isotope": "49Ti", "quadrupole_coupling_size_MHz": 0.833, "highest_NQR_line_MHz": 0.179}, "W": {"Vzz_1e21_V_per_m2": 8.88, "asymmetry": 0.0}, "Zn": {"Vzz_1e21_V_per_m2": -2.85, "asymmetry": 0.0, "Vzz_axis": "along c", "isotope": "67Zn", "quadrupole_coupling_size_MHz": 8.42, "highest_NQR_line_MHz": 2.53}}}, "structure": {"origin_choice": 2, "cell": {"a": 3.138, "c": 9.548}, "sites": [["Ti", "2c", 0.25, 0.25, 0.2458], ["W", "2c", 0.25, 0.25, 0.9192], ["Zn", "2c", 0.25, 0.25, 0.572]], "relaxed_in": "r²SCAN", "starting_structure": "a calculated one from the Alexandria database"}, "ground_state": {"method": "r²SCAN", "program": "dft", "energy_above_hull_meV_per_atom": 135, "magnetic_order": "none"}, "notes_on_the_results": {"notes": ["At Ti and W, a coarser mesh of k-points may change the gradient by up to a quarter, or by 0.04 × 10²¹ V/m² where it is small."]}, "run_times": {"this_property": ["r²SCAN single point with electric field gradients (6 atoms, 4,056 k-points): 16 s on 16 vCPUs (Intel Xeon).", "r²SCAN single point with electric field gradients (6 atoms, 1,960 k-points): 26 s on 4 vCPUs (Intel Xeon).", "Together these used 6.0 vCPU-minutes."]}}